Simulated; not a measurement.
{"formula": "TlInTe2", "space_group": "I4/mcm", "property": "relaxed structure and ground state", "method": {"name": "HSEsol", "program": "dft", "in_general": "The crystal is relaxed with density functional theory in a plane-wave PAW code, using HSEsol, a hybrid of PBEsol with a quarter of exact exchange at short range, with spin. DFT starts from a learned potential's guess (PET-MAD or PET-OMat) where that lies near the starting structure, and from the starting structure too where the guess goes far. A few collinear magnetic orders are tried wherever a moment survives, and the relaxation keeps the starting symmetry unless such an order lowers it. All this is at 0 K, for perfectly ordered crystals, without zero-point energy, spin–orbit coupling, a Hubbard U or long-range dispersion forces. Here r²SCAN relaxes each crystal first and searches its magnetic orders. HSEsol then relaxes it again on a coarser k-mesh, and its energy is corrected to the usual mesh by the change that r²SCAN shows between the two. In HSE06, where we tested it, that leaves an error of about 2 meV per atom in an insulator, and up to 20 in a metal. Where both functionals give a crystal no moments and a gap of over 0.15 eV, and r²SCAN shows that the coarser mesh displaces its structure, that is corrected in the same way.", "caveats": ["Spin–orbit coupling, which is left out, may narrow or close this gap. In our tests on 202 insulators with thallium, pooled over methods from PBE and r²SCAN to hybrids and G₀W₀, it took 0.15 eV off the gap in the median, and up to 1.0.", "HSEsol keeps HSE06's screening length, which HSE06's authors chose partly by its agreement with 13 solids' measured band gaps, and this crystal may have been among them."]}, "values": {"volume_Å3_per_atom": 31.91, "density_g_per_cm3": 7.47, "formation_energy_eV_per_atom": -0.441, "band_gap_eV": 0.83, "least_direct_gap_eV": 0.93, "magnetic_order": "none"}, "structure": {"cell": {"a": 8.442, "c": 7.163}, "sites": [["Tl", "4a", 0, 0, 0.25], ["In", "4b", 0, 0.5, 0.25], ["Te", "8h", 0.1803, 0.6803, 0]], "relaxed_in": "HSEsol", "starting_structure": "a measured one from the Crystallography Open Database", "before_relaxation": {"space_group": "I4/mcm", "cell": {"a": 8.478, "c": 7.185}, "sites": [["Tl", "4a", 0, 0, 0.25], ["In", "4b", 0, 0.5, 0.25], ["Te", "8h", 0.18, 0.68, 0]]}}, "measured": ["Measured at an unlisted temperature: a = 8.478 Å and c = 7.185 Å (Banys et al., Materials Letters 9, 269, 1990; COD 1537729). The relaxed volume is 1.1% smaller. In the measured cell, the relaxed fractional coordinates put every atom within 0.01 Å of its measured place."], "notes_on_the_results": {"notes": ["Relaxed TlInTe₂: space group I4/mcm, 8 atoms in the primitive cell, 31.91 Å³ per atom, 7.47 g/cm³", "Neighbours: Tl has 8 Te at 3.58 Å and 2 Tl at 3.58 Å. In has 4 Te at 2.80 Å [InTe₄ tetrahedron, angles 100 to 114°]. Te has 2 In at 2.80 Å (80° apart) and 4 Tl at 3.58 Å. The shortest In–In distance is 3.58 Å.", "Formation energy: −0.441 eV per atom, from hcp Tl (space group P6_3/mmc), tetragonal In (space group I4/mmm) and trigonal Te (space group P3_121).", "Magnetism: no moments.", "r²SCAN had relaxed the crystal to 34.09 Å³ per atom.", "Band gap (HSEsol): 0.83 eV, indirect, from the zone-boundary point k = (1, 0, 0) to a point near k = (0.5, 0.5, 0.26). The least direct gap is 0.93 eV, at a point near k = (1, 0, 0.09). Spin–orbit coupling, which is left out, may narrow or close this gap. In our tests on 202 insulators with thallium, pooled over methods from PBE and r²SCAN to hybrids and G₀W₀, it took 0.15 eV off the gap in the median, and up to 1.0. On this structure r²SCAN's gap is 0.69 eV, and its least direct gap is 0.90 eV. Here k is in the reciprocal axes of the conventional cell."]}, "run_times": {"this_calculation": ["r²SCAN single point, 3 runs (8 atoms): from 5 s (3×3×3 k-mesh) to 27 s (32 k-points, spin-polarised) on 4 vCPUs, summing to 39 s.", "r²SCAN relaxation, 2 runs (8 atoms): 29 s (32 k-points, 6 steps) and 59 s (144 k-points, 5 steps) on 4 vCPUs (Intel Xeon).", "HSEsol relaxation (8 atoms, 3×3×3 k-mesh, 5 steps): 2.6 min on 16 vCPUs (AMD EPYC).", "r²SCAN single point with band energies, 5 runs (8 atoms, 5×5×5 k-mesh): from 8 s to 14 s (both of those: bands at 10 k-points) on 4 vCPUs, summing to 57 s.", "HSEsol single point with band energies (8 atoms, 4×4×4 k-mesh, bands at 3 k-points): 1.9 min on 16 vCPUs (Intel Xeon).", "Together these used 85 vCPU-minutes."]}}